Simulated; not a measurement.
{"title": "PH₂* → PH* + H*, at the two atoms of one dimer (Si–PH₂ and Si–H) on Si(001)-2×1, strained by +1.5% in its plane", "sort": "decomposition of an adsorbed fragment", "process": "epitaxy on Si from the vapour, or its doping, pretreatment or contamination", "equation": "PH₂* → PH* + H*", "surface": "Si(001)-2×1, strained by +1.5% in its plane: rows of dimers, eight to a cell. It is clean but for the reacting site. The site is the two atoms of one dimer (Si and Si), of which the first bears PH₂ and the second H. In the equation, * marks a group on the surface.", "series": [{"series": "decomposition of an adsorbed fragment, as the strain changes (reaction: PH₂* → PH* + H*; crystal: Si; face: (001)-2×1; cover of the other sites: none; other atom's group: H; at the two atoms of one dimer (Si–PH₂ and Si–H))", "what_changes": "the strain", "here": "strained by +1.5% in its plane"}, {"series": "decomposition of an adsorbed fragment, as the reaction changes (crystal: Si; face: (001)-2×1; cover of the other sites: none; site: the two atoms of one dimer; other atom's group: H; strain: strained by +1.5% in its plane)", "what_changes": "the reaction", "here": "PH₂* → PH* + H*, at the two atoms of one dimer (Si–PH₂ and Si–H)"}, {"series": "decomposition of an adsorbed fragment, as the crystal changes (reaction: PH₂* → PH* + H*; face: (001)-2×1; cover of the other sites: none; site: the two atoms of one dimer; other atom's group: H; strain: strained by +1.5% in its plane)", "what_changes": "the crystal", "here": "Si, at the two atoms of one dimer (Si–PH₂ and Si–H)"}], "method": {"slab": "The slab has 7 atomic layers, and was built, before its strain, at the bulk's r²SCAN+rVV10 lattice constants. Its lowest two layers are held, as is the underside's ending of H. The top's reconstruction and cover were chosen, and weren't tested against others. For this record DFT relaxed all but the 64 held atoms of the slab's 148 (Si₁₁₂PH₃₅), in a periodic cell of 15.61 by 15.61 Å at 90° (2.44 nm²) that is 25 Å high.", "dft": "Plane-wave PAW DFT in our DFT code, with a cutoff of 510 eV (around which the plane waves fade out), the single k-point (0.25, 0.25), Gaussian smearing of 0.02 eV and a dipole correction. Structures were converged on r²SCAN+rVV10's own forces, to 0.03 eV/Å unless a doubt says otherwise, by our optimiser, in which a learned potential only chooses the next point. Each energy is then a single point with a search for lower electronic states, magnetic ones included. The values in HSE06-D3(BJ), rev-vdW-DF2 and RPBE are such single points on r²SCAN+rVV10's structures, and not those methods' own minima or saddles. RPBE has no dispersion term, so can put a state that dispersion binds, as it does a large adsorbed molecule, far too high.", "search": "Paths were searched with the potential PET-MAD (PET-MAD-S 1.6, learned from r²SCAN without spin), with D3(BJ) added. From 16 choices of reacting atoms it relaxed 106 poses with the bonds half made, tried to climb from 16 of them to saddles, and drove the bonds from 10 other starts, and found 19 paths, repeats included. The choices were of these sorts: the group's H moves to a surface Si atom that is two bonds from its site, and its P atom bonds to a surface Si atom that is bonded to its site; the group's H moves to a surface Si atom that is two bonds from its site, and its P atom bonds to a surface Si atom that is two bonds from its site; the group's H moves to a surface Si atom that is two bonds from its site, and its P atom bonds to a surface Si atom that is three or more bonds from its site; the group's H moves to a surface Si atom that is three or more bonds from its site, and its P atom bonds to a surface Si atom that is bonded to its site; the group's H moves to a surface Si atom that is three or more bonds from its site, and its P atom bonds to a surface Si atom that is two bonds from its site; the group's H moves to a surface Si atom that is three or more bonds from its site, and its P atom bonds to a surface Si atom that is three or more bonds from its site. 3 of the lowest paths were then tried in DFT. The record gives one that runs downhill from the gas if there is one, and otherwise the lowest, preferring those without side reactions. Each saddle has a negative curvature in DFT, and was followed down on both sides. A lower path, or another reaction altogether, may exist.", "zero_point_terms": "They are harmonic, from the vibrations of 13 atoms at and around the reacting bonds, with all the others held. Each is for r²SCAN+rVV10's own states, and needn't suit a method whose value is between others.", "warnings": "The optimiser's points go through the program's interface for dynamics, which can warn of a trajectory's energy whenever the search jumps to an unrelated structure. A real change of electronic state at a given structure shows against its single point, and is then listed as a doubt."}, "known_errors": ["This sort of step missed our check against measurements. Against a barrier that we estimated from the measured lifetime of SiH₃ on Si(001) and an assumed prefactor, with zero-point terms added and the lowest of our mechanisms, r²SCAN+rVV10 was 0.34 eV too low (36% of its size). On the same structures the error was 0.34 eV (37%) in HSE06-D3(BJ), 0.53 eV (56%) in rev-vdW-DF2, 0.40 eV (43%) in RPBE.", "In 94 random steps of this kind, a second search with two to four times the tries found a path more than 0.1 eV lower, or one with no barrier, in 6, where barriers averaged 1.0 eV. Six slower ones hadn't ended, and neither search can find a mechanism that wasn't among its routes.", "On our structures, mostly of non-metals, VASP's single points repeated 133 of r²SCAN+rVV10's barriers to 0.008 eV on average (1% of their mean size), and 159 reaction energies to 0.012 eV (1%). A finer k-mesh moved such values by under 0.01 eV on average (under 1%), and by 0.17 eV at most.", "Energies are electronic ones, extrapolated to no smearing, with no zero-point, thermal or entropy terms and no spin–orbit coupling. They hold for this slab and coverage, and the slab's size wasn't varied for this case."], "doubts": ["Some of these results are doubtful; see the notes after them."], "reacting_bonds": {"site_and_mechanism": "the group's H moves to a surface Si atom that is two bonds from its site, and its P atom bonds to a surface Si atom that is bonded to its site", "bonds_to_form": ["H147–Si15", "P146–Si12"], "bonds_to_break": ["P146–H147"], "bonds_free_to_break_or_stay": ["Si11–Si12"]}, "outcome": "Two saddles were found on the path.", "values": [{"quantity": "barrier", "definition": "The energy of saddle 1 less that of the surface before the step. It's the path's largest rise from a minimum to a later saddle.", "eV": {"r²SCAN+rVV10": 0.85, "HSE06-D3(BJ)": 1.01, "rev-vdW-DF2": 0.97, "RPBE": 1.04}, "agreement": "The slab's 3 methods with dispersion span 0.16 eV, or 19% of r²SCAN+rVV10's value.", "zero_point_term_to_add_eV": {"r²SCAN+rVV10": -0.11}}, {"quantity": "reverse barrier", "definition": "The energy of saddle 1 less that of the path's end. It's the largest such rise on the way back from the path's end.", "eV": {"r²SCAN+rVV10": 1.11, "HSE06-D3(BJ)": 1.21, "rev-vdW-DF2": 0.98, "RPBE": 0.9}, "agreement": "The slab's 3 methods with dispersion span 0.23 eV, or 21% of r²SCAN+rVV10's value.", "zero_point_term_to_add_eV": {"r²SCAN+rVV10": -0.11}}, {"quantity": "reaction energy", "definition": "The energy of the path's end less that of the surface before the step. It's negative where the step releases energy. The product is the minimum in which this path ends, and may not be the lowest.", "eV": {"r²SCAN+rVV10": -0.26, "HSE06-D3(BJ)": -0.2, "rev-vdW-DF2": 0.0, "RPBE": 0.14}, "agreement": "The slab's 3 methods with dispersion span 0.26 eV, or 100% of r²SCAN+rVV10's value. RPBE, without dispersion, has the opposite sign to r²SCAN+rVV10.", "zero_point_term_to_add_eV": {"r²SCAN+rVV10": 0.0}}, {"quantity": "reaction energy to the lowest product found", "definition": "The same equation's energy, to the lowest product of a separate search over sites and conformers, which was built by rule and relaxed by DFT. No path to that product was calculated. This case's series take this value. Its route or site, before it relaxed: the group's P atom bridges to a Si atom of the next dimer along the row, and what it loses takes that dimer's other atom. In it Si15 is bonded to Si27, P146, Si16 and Si31; Si16 is bonded to H147, Si28, Si32 and Si15; P146 is bonded to H148, Si11 and Si15; H147 is bonded to Si16.", "eV": {"r²SCAN+rVV10": -0.63, "HSE06-D3(BJ)": -0.54, "rev-vdW-DF2": -0.52, "RPBE": -0.42}, "agreement": "The slab's 3 methods with dispersion agree on the sign, and span 0.11 eV, or 17% of r²SCAN+rVV10's value. RPBE, without dispersion, has the same sign as r²SCAN+rVV10."}], "rate_constants": {"about": "log₁₀ of rates in s⁻¹ over one saddle at one site, by harmonic transition-state theory. Each takes its method's energies, and r²SCAN+rVV10's quantum vibrations of the atoms that the zero-point terms cover, with those under 50 cm⁻¹ raised to that. The spread is that of the methods with dispersion. It isn't the whole error, since tunnelling, other paths, anharmonic motion and the other atoms' entropy are left out. None is given where a barrier is too low for the theory, or from a molecule that the method binds by under 3kT. They haven't been checked against measurements, and aren't rates of growth or etching.", "tables": [{"of": "From the surface before the step over saddle 1.", "rates": [{"celsius": 400, "log10_per_second": {"r²SCAN+rVV10": 6.7, "HSE06-D3(BJ)": 5.5, "rev-vdW-DF2": 5.8, "RPBE": 5.3}, "spread_in_decades": 1.2}, {"celsius": 600, "log10_per_second": {"r²SCAN+rVV10": 8.1, "HSE06-D3(BJ)": 7.1, "rev-vdW-DF2": 7.3, "RPBE": 7.0}, "spread_in_decades": 1.0}, {"celsius": 800, "log10_per_second": {"r²SCAN+rVV10": 8.9, "HSE06-D3(BJ)": 8.1, "rev-vdW-DF2": 8.3, "RPBE": 8.0}, "spread_in_decades": 0.8}, {"celsius": 1000, "log10_per_second": {"r²SCAN+rVV10": 9.5, "HSE06-D3(BJ)": 8.8, "rev-vdW-DF2": 9.0, "RPBE": 8.7}, "spread_in_decades": 0.7}]}, {"of": "Backwards from the path's end over saddle 1.", "rates": [{"celsius": 400, "log10_per_second": {"r²SCAN+rVV10": 5.7, "HSE06-D3(BJ)": 5.0, "rev-vdW-DF2": 6.7, "RPBE": 7.3}, "spread_in_decades": 1.7}, {"celsius": 600, "log10_per_second": {"r²SCAN+rVV10": 7.5, "HSE06-D3(BJ)": 6.9, "rev-vdW-DF2": 8.3, "RPBE": 8.7}, "spread_in_decades": 1.4}, {"celsius": 800, "log10_per_second": {"r²SCAN+rVV10": 8.6, "HSE06-D3(BJ)": 8.2, "rev-vdW-DF2": 9.3, "RPBE": 9.6}, "spread_in_decades": 1.1}, {"celsius": 1000, "log10_per_second": {"r²SCAN+rVV10": 9.4, "HSE06-D3(BJ)": 9.0, "rev-vdW-DF2": 10.0, "RPBE": 10.3}, "spread_in_decades": 1.0}]}]}, "notes": ["Where two minima follow each other on the path, the saddle between them wasn't located. They can differ in conformation or in bonding.", "HSE06-D3(BJ)'s values are less sure, since the program warned of the surface before the step, saddle 1, saddle 2 and the path's end (dispersion reference change)."], "states": {"about": "All of these are r²SCAN+rVV10's, unless a key names another method. An atom's number is its place in the cell, and a bonded neighbour is any atom within about 1.3 times the sum of the covalent radii, which at a saddle can be a mere contact. Energies count from the surface before the step, with any arriving gas far away. An imaginary wavenumber is from DFT's curvature along a direction that the optimiser's model gave, so its size is a lower limit. Stiff vibrations are the harmonic ones above 1300 cm⁻¹, of the atoms around the reacting bonds alone. Bader's charges are left out where their basins were doubtful, and on a slab with covalent bonds between like atoms, where their signs can mislead. Löwdin's are on another scale, and are too positive by the electrons that their orbitals miss, as their mean shows. Atoms' moments are Hirshfeld's. A slab's gap and edges are those of the whole thin slab at its k-points, surface states and underside included, so they aren't the material's own. Those points omit Γ, so they can overstate even the slab's gap, and serve only to compare states. The dipole is the whole cell's, and is positive where its positive end is on top.", "in_order": [{"state": "the surface before the step", "is": "a minimum", "energy_eV": 0.0, "lengths_Å": {"H147–Si15": 4.12, "P146–Si12": 3.86, "P146–H147": 1.42, "Si11–Si12": 2.41}, "stiff_vibrations_per_cm": [2155, 2362, 2375], "bonded_neighbours_Å": {"Si11": "P146 2.27, Si23 2.37, Si27 2.38, Si12 2.41", "Si12": "H145 1.49, Si24 2.38, Si28 2.38, Si11 2.41", "Si15": "Si16 2.31, Si31 2.34, Si27 2.35", "P146": "H147 1.42, H148 1.42, Si11 2.27", "H147": "P146 1.42"}, "loewdin_charges_e": {"Si11": 0.16, "Si12": 0.15, "Si15": 0.21, "P146": 0.01, "H147": 0.05, "mean of all atoms": 0.04}, "gap_eV": {"r²SCAN+rVV10": 0.48, "HSE06-D3(BJ)": 0.85}, "band_edges_from_the_vacuum_eV": {"r²SCAN+rVV10": {"highest_filled": -5.26, "lowest_empty": -4.78}, "HSE06-D3(BJ)": {"highest_filled": -5.43, "lowest_empty": -4.57}}, "dipole_e_Å": -0.28}, {"state": "the path's start", "is": "a minimum", "energy_eV": 0.03, "lengths_Å": {"H147–Si15": 3.86, "P146–Si12": 3.86, "P146–H147": 1.42, "Si11–Si12": 2.41}}, {"state": "saddle 1", "is": "a saddle", "energy_eV": 0.85, "lengths_Å": {"H147–Si15": 1.72, "P146–Si12": 3.81, "P146–H147": 1.85, "Si11–Si12": 2.41}, "angles_deg": {"P146–H147–Si15": 147, "H147–P146–Si12": 89, "Si11–Si12–P146": 35}, "imaginary_wavenumber_per_cm": 1112, "stiff_vibrations_per_cm": [2157, 2336], "bonded_neighbours_Å": {"Si11": "P146 2.28, Si27 2.36, Si23 2.41, Si12 2.41", "Si12": "H145 1.49, Si28 2.36, Si24 2.37, Si11 2.41", "Si15": "H147 1.72, Si27 2.35, Si16 2.38, Si31 2.41", "P146": "H148 1.43, Si11 2.28", "H147": "Si15 1.72"}, "loewdin_charges_e": {"Si11": 0.13, "Si12": 0.15, "Si15": 0.1, "P146": 0.0, "H147": -0.02, "mean of all atoms": 0.04}, "moments_muB": {"cell": 0.0, "Si16": 0.55, "P146": -0.44, "Si15": -0.19}, "gap_eV": {"r²SCAN+rVV10": 0.45, "HSE06-D3(BJ)": 0.82}, "dipole_e_Å": -0.29}, {"state": "intermediate 1", "is": "a minimum", "energy_eV": 0.16, "lengths_Å": {"H147–Si15": 1.49, "P146–Si12": 3.88, "P146–H147": 4.0, "Si11–Si12": 2.41}}, {"state": "intermediate 2", "is": "a minimum", "energy_eV": 0.15, "lengths_Å": {"H147–Si15": 1.49, "P146–Si12": 3.91, "P146–H147": 4.0, "Si11–Si12": 2.42}}, {"state": "saddle 2", "is": "a saddle", "energy_eV": 0.6, "lengths_Å": {"H147–Si15": 1.49, "P146–Si12": 2.69, "P146–H147": 3.92, "Si11–Si12": 2.52}, "angles_deg": {"P146–H147–Si15": 93, "H147–P146–Si12": 101, "Si11–Si12–P146": 50}, "imaginary_wavenumber_per_cm": 195, "stiff_vibrations_per_cm": [2109, 2168, 2327], "bonded_neighbours_Å": {"Si11": "P146 2.20, Si23 2.35, Si27 2.36, Si12 2.52", "Si12": "H145 1.50, Si28 2.37, Si24 2.39, Si11 2.52, P146 2.69", "Si15": "H147 1.49, Si27 2.37, Si31 2.37, Si16 2.40", "P146": "H148 1.43, Si11 2.20, Si12 2.69", "H147": "Si15 1.49"}, "loewdin_charges_e": {"Si11": 0.2, "Si12": 0.22, "Si15": 0.17, "P146": -0.08, "H147": -0.04, "mean of all atoms": 0.04}, "moments_muB": {"cell": 2.0, "Si16": 0.59, "P146": 0.41, "Si11": 0.17}, "gap_eV": {"r²SCAN+rVV10": 0.17, "HSE06-D3(BJ)": 0.5}, "dipole_e_Å": -0.27}, {"state": "the path's end", "is": "a minimum", "energy_eV": -0.26, "lengths_Å": {"H147–Si15": 1.49, "P146–Si12": 2.28, "P146–H147": 4.12, "Si11–Si12": 3.53}, "stiff_vibrations_per_cm": [2126, 2166, 2334], "bonded_neighbours_Å": {"Si11": "P146 2.25, Si27 2.34, Si23 2.34", "Si12": "H145 1.50, P146 2.28, Si28 2.36, Si24 2.36", "Si15": "H147 1.49, Si27 2.37, Si31 2.37, Si16 2.41", "P146": "H148 1.43, Si11 2.25, Si12 2.28", "H147": "Si15 1.49"}, "loewdin_charges_e": {"Si11": 0.12, "Si12": 0.26, "Si15": 0.17, "P146": -0.07, "H147": -0.03, "mean of all atoms": 0.04}, "moments_muB": {"cell": 0.0, "Si16": 0.59, "Si11": -0.55}, "gap_eV": {"r²SCAN+rVV10": 0.45, "HSE06-D3(BJ)": 0.81}, "dipole_e_Å": -0.26}]}, "structures": {"about": "Positions in Å of the reacting groups and the atoms that hold them, with the vacuum along +z. The slab is periodic in its plane, so two bonded atoms may be printed a cell apart. The minima and saddles are r²SCAN+rVV10's.", "the path's start": "Si11 8.56 7.80 14.91; Si12 10.97 7.77 14.89; Si15 8.58 11.71 14.71; Si16 10.88 11.69 14.75; Si23 7.92 5.89 13.66; Si24 11.57 5.80 13.71; Si27 7.92 9.72 13.67; Si28 11.59 9.71 13.69; Si31 7.92 13.75 13.73; H145 11.47 7.79 16.30; P146 7.77 7.61 17.03; H147 8.02 8.97 17.36; H148 6.42 7.87 16.64", "saddle 1": "Si11 8.58 7.97 14.89; Si12 10.98 7.82 14.88; Si15 8.51 11.57 14.85; Si16 10.89 11.64 14.80; Si23 7.89 5.95 13.77; Si24 11.57 5.82 13.73; Si27 7.97 9.75 13.47; Si28 11.61 9.73 13.64; Si31 7.91 13.66 13.81; H145 11.48 7.88 16.28; P146 7.92 8.88 16.87; H147 8.14 10.60 16.21; H148 6.55 8.97 16.46", "saddle 2": "Si11 8.61 7.80 14.78; Si12 11.12 7.81 14.94; Si15 8.52 11.72 14.89; Si16 10.92 11.70 14.84; Si23 7.89 5.85 13.68; Si24 11.56 5.81 13.71; Si27 7.93 9.77 13.68; Si28 11.59 9.76 13.67; Si31 7.93 13.70 13.72; H145 12.07 7.78 16.10; P146 9.27 8.01 16.87; H147 8.03 11.69 16.30; H148 9.49 6.61 17.01", "the path's end": "Si11 8.05 7.83 14.96; Si12 11.58 7.79 15.01; Si15 8.51 11.72 14.89; Si16 10.92 11.68 14.84; Si23 7.85 5.88 13.69; Si24 11.62 5.81 13.72; Si27 7.87 9.78 13.68; Si28 11.63 9.75 13.68; Si31 7.93 13.70 13.72; H145 12.78 7.82 15.90; P146 9.78 7.97 16.39; H147 8.03 11.70 16.30; H148 9.76 6.59 16.77"}, "notes_on_the_results": {"doubts": ["In at least one state a bare dimer is flat, with opposed spins, where the clean face's are buckled. ", "The program warned of the lowest product in HSE06-D3(BJ) (dispersion reference change).", "The total spin changes between intermediate 2 and saddle 2. The crossing between the spin states wasn't calculated, and may lie higher or slow the step.", "The total spin changes between saddle 2 and the path's end. The crossing between the spin states wasn't calculated, and may lie higher or slow the step."]}, "run_times": ["relaxations with the learned potential PET-MAD and D3(BJ) (148 atoms): 50 s on 8 vCPUs (Intel Xeon).", "r²SCAN+rVV10 relaxation in our DFT code, with the learned potential PET-MAD choosing the steps, 15 runs (148 atoms): 92 to 964 s each on 16 vCPUs (AMD EPYC, Intel Xeon).", "r²SCAN+rVV10 single point in our DFT code, with a search for lower electronic states, 25 runs (148 atoms): 188 to 1,075 s each on 16 vCPUs (AMD EPYC, Intel Xeon).", "search for the step's paths with the learned potential PET-MAD and D3(BJ) (148 atoms): 4,197 s on 16 vCPUs (AMD EPYC).", "r²SCAN+rVV10 search for saddles and their ends in our DFT code, with the learned potential PET-MAD choosing the steps, 2 runs (148 atoms): 1,892 to 17,121 s each on 16 vCPUs (AMD EPYC, Intel Xeon).", "rev-vdW-DF2 single point in our DFT code, with a search for lower electronic states, 2 runs (148 atoms): 70 to 262 s each on 16 vCPUs (AMD EPYC, Intel Xeon).", "RPBE single point in our DFT code, with a search for lower electronic states, 2 runs (148 atoms): 137 to 166 s each on 16 vCPUs (Intel Xeon).", "HSE06-D3(BJ) single point in our DFT code, with a search for lower electronic states, 2 runs (148 atoms): 1,400 to 1,529 s each on 16 vCPUs (Intel Xeon).", "rev-vdW-DF2 single points on 3 structures in our DFT code, with a search for lower electronic states (148 atoms): 700 s on 16 vCPUs (Intel Xeon).", "RPBE single points on 3 structures in our DFT code, with a search for lower electronic states (148 atoms): 423 s on 16 vCPUs (AMD EPYC).", "HSE06-D3(BJ) single points on 3 structures in our DFT code, with a search for lower electronic states (148 atoms): 3,229 s on 16 vCPUs (Intel Xeon).", "r²SCAN+rVV10 force constants by finite differences in our DFT code, 4 runs (148 atoms): 2,439 to 4,566 s each on 16 vCPUs (AMD EPYC, Intel Xeon).", "search for the lowest product with the learned potential PET-MAD and D3(BJ) (148 atoms): 274 s on 16 vCPUs (Intel Xeon)."]}